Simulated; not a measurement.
{"formula": "BaMgGe", "space_group": "P2_13", "property": "orbital make-up of the electronic states", "method": {"name": "r²SCAN, with Löwdin's projections of the states", "program": "our DFT code", "known_error": "In our tests on 61 crystals, our DFT code and VASP agreed within 0.05 eV on a centre and 1 point on a share nine times in ten, but another choice of orbitals often changes a share by 10 to 60% of itself, and typically moves a centre by 0.1 eV, or by 0.3 for an early metal's d and 0.7 for a metal's p."}, "notes": ["Our DFT code projects the states on free atoms' orbitals, made orthogonal by Löwdin's method, and our own script averages over energy, so counts and shares are approximate.", "A shell's centre is the mean energy of the middle 80% of its filled states, over all its element's atoms, and its marks are the means around their 10% and 90% points. Its count includes its share of the bonds, so a formally empty shell has one too.", "Energies are from the valence-band top, and states are counted down to −17 eV. A shell may have gaps between its marks, so its centre is a mean and needn't be a level. Weight in a distant band can pull a mark far out, and the centre too.", "The shares of the highest filled and the lowest empty state are means over any states that are degenerate with them. Those within 0.3 eV can differ, since a flatter band nearby can outweigh that state.", "The rest of the states lies in shells that aren't named, such as most elements' outer s, or in no orbital, as between the atoms. At the lowest empty state it is so large that the named shells are a poor description. Most metals' empty p shells aren't projected on, so their neighbours' counts and shares take in part of that weight.", "The empty d shell of Ba is projected on for the shares, and not for the counts.", "The d shell of Ba is wide enough to take in part of the neighbours' states, so its weight in the filled states can be too high.", "These states are calculated without spin–orbit coupling, which would split Ba 5p."], "caution": "The crystal's structure or ground state is in some doubt; see the notes after the results.", "structure": {"cell": {"a": 7.267}, "sites": [["Ba", "4a", 0.0849, 0.0849, 0.0849], ["Mg", "4a", 0.3988, 0.3988, 0.3988], ["Ge", "4a", 0.8091, 0.8091, 0.8091]], "relaxed_in": "r²SCAN", "starting_structure": "a calculated one from the Alexandria database"}, "values": {"filled_shells": {"Ba 5p": {"electrons_per_atom": 6.0, "centre_eV": -13.69, "lower_mark_eV": -13.8, "upper_mark_eV": -13.6}, "Ge 4s": {"electrons_per_atom": 1.7, "centre_eV": -7.62, "lower_mark_eV": -8.0, "upper_mark_eV": -5.7}, "Ge 4p": {"electrons_per_atom": 4.4, "centre_eV": -1.28, "lower_mark_eV": -2.9, "upper_mark_eV": -0.3}}, "shares_within_0.3_eV_of_the_valence_band_top_percent": {"Ge 4p": 73, "Ba 5d": 20, "the rest": 7}, "shares_within_0.3_eV_of_the_conduction_band_bottom_percent": {"Ba 5d": 60, "Ge 4p": 8, "Ge 4s": 3, "the rest": 29}, "shares_of_the_highest_filled_state_percent": {"Ge 4p": 84, "Ba 5d": 9, "the rest": 6}, "shares_of_the_lowest_empty_state_percent": {"Ge 4s": 39, "Ge 4p": 3, "Ba 5d": 1, "the rest": 57}}, "ground_state": {"method": "r²SCAN", "program": "our DFT code", "energy_above_hull_meV_per_atom": 79, "magnetic_order": "none"}, "notes_on_the_results": {"notes": ["The highest energy at which Ba 5p holds most of the states is −13.53 eV, and the next band begins 5.10 eV above that.", "The remaining notes are on the crystal's structure and ground state.", "The crystal lies 79 meV per atom above another structure of this formula, a measured one (COD 9008328) in space group P4/nmm.", "At its size, the gap in r²SCAN is typically 20 to 40% too narrow, by our tests, and can be under half the real one."]}, "run_times": {"this_property": ["Our DFT code, r²SCAN single point with density of states, 2 runs (12 atoms, 4×4×4 k-mesh, 8×8×8 k-mesh for the density of states): 26 to 27 s each on 16 vCPUs (AMD EPYC).", "Of these, the runs added for the analysis of the shells (methods run: r²SCAN) used 7.2 vCPU-minutes.", "Of these, the runs added for the analysis of the band edges (methods run: r²SCAN) used 6.9 vCPU-minutes.", "A calculation may also rest on runs that weren't added for it."]}}